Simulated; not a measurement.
{"formula": "CaHgGa2Cl8", "space_group": "R-3", "property": "electric field gradients and quadrupole couplings", "method": {"name": "r²SCAN+rVV10", "program": "dft", "known_error": "These runs use's own PAW data, which differ from the ground state's."}, "notes": ["The gradients are for atoms at rest. Vzz is the tensor's principal value of largest size. A coupling is the size of eQVzz/h, for the isotope's tabulated quadrupole moment Q (Stone, IAEA, INDC(NDS)-0833, 2021). A site's number counts its element's sites in the structure's order.", "Spin–orbit coupling is left out, which can move the gradients at and beside Hg. In our tests it moved some heavy elements' by next to nothing, and Bi's in Bi₂Se₃ by over half.", "We haven't compared a gradient at Hg with measurement, so the known error doesn't cover it.", "The remaining notes are on the crystal's structure and ground state.", "The gap of a halide in r²SCAN+rVV10 is typically 25 to 35% too narrow, by our tests."], "caution": "The crystal's structure or ground state is in some doubt; see the notes after the results.", "structure": {"cell": {"a": 6.417, "c": 27.342}, "sites": [["Ca", "3a", 0, 0, 0], ["Hg", "3b", 0, 0, 0.5], ["Ga", "6c", 0, 0, 0.2448], ["Cl", "6c", 0, 0, 0.1674], ["Cl", "18f", 0.014, 0.3262, 0.2758]], "relaxed_in": "r²SCAN+rVV10", "starting_structure": "a calculated one from the Alexandria database"}, "values": {"sites": {"Ca": {"Vzz_1e21_V_per_m2": -0.061, "asymmetry": 0.0, "isotope": "43Ca", "quadrupole_coupling_size_MHz": 0.06, "highest_NQR_line_MHz": 0.013}, "Hg": {"Vzz_1e21_V_per_m2": 1.65, "asymmetry": 0.0, "Vzz_axis": "along c", "isotope": "201Hg", "quadrupole_coupling_size_MHz": 15.4, "highest_NQR_line_MHz": 7.7}, "Ga": {"Vzz_1e21_V_per_m2": -6.38, "asymmetry": 0.0, "isotope": "69Ga", "quadrupole_coupling_size_MHz": 26.4, "highest_NQR_line_MHz": 13.2}, "Cl1": {"Vzz_1e21_V_per_m2": 21.7, "asymmetry": 0.0, "isotope": "35Cl", "quadrupole_coupling_size_MHz": 42.8, "highest_NQR_line_MHz": 21.4}, "Cl2": {"Vzz_1e21_V_per_m2": 16.4, "asymmetry": 0.26, "isotope": "35Cl", "quadrupole_coupling_size_MHz": 32.4, "highest_NQR_line_MHz": 16.4}}}, "ground_state": {"method": "r²SCAN+rVV10", "program": "dft", "energy_above_hull_meV_per_atom": 51, "magnetic_order": "none"}, "notes_on_the_results": {"notes": ["The remaining notes are on the crystal's structure and ground state.", "The crystal's relaxation moved far from the starting structure."]}, "run_times": {"this_property": ["r²SCAN+rVV10 single point with electric field gradients (12 atoms, 196 k-points): 19 s on 4 vCPUs (Intel Xeon)."]}}